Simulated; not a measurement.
{"formula": "PtAu2Sn2Ge2", "space_group": "C2/m", "property": "electric field gradients and quadrupole couplings", "method": {"name": "r²SCAN", "program": "dft", "known_error": "These runs use's own PAW data, which differ from the ground state's."}, "notes": ["The gradients are for atoms at rest. Vzz is the tensor's principal value of largest size. A coupling is the size of eQVzz/h, for the isotope's tabulated quadrupole moment Q (Stone, IAEA, INDC(NDS)-0833, 2021).", "Spin–orbit coupling is left out, which can move the gradients at and beside Pt, Au and Sn. In our tests it moved some heavy elements' by next to nothing, and Bi's in Bi₂Se₃ by over half.", "We haven't compared a gradient at Pt with measurement, so the known error doesn't cover it."], "caution": "Some of these results are doubtful; see the notes after them.", "structure": {"cell": {"a": 12.508, "b": 4.14, "c": 6.473, "beta": 120.15}, "sites": [["Pt", "2a", 0, 0, 0], ["Au", "4i", 0.2787, 0, 0.3301], ["Sn", "4i", 0.3662, 0, 0.0158], ["Ge", "4i", 0.0869, 0, 0.4451]], "relaxed_in": "r²SCAN", "starting_structure": "a calculated one from the Alexandria database"}, "values": {"sites": {"Pt": {"Vzz_1e21_V_per_m2": -13.9, "asymmetry": 0.15}, "Au": {"Vzz_1e21_V_per_m2": 8.23, "asymmetry": 0.13, "Vzz_axis": "at 81° to its shortest bond (to Ge)", "isotope": "197Au", "quadrupole_coupling_size_MHz": 109, "highest_NQR_line_MHz": 54.6}, "Sn": {"Vzz_1e21_V_per_m2": 18.1, "asymmetry": 0.4}, "Ge": {"Vzz_1e21_V_per_m2": -6.53, "asymmetry": 0.58, "isotope": "73Ge", "quadrupole_coupling_size_MHz": 31.0, "highest_NQR_line_MHz": 5.02}}}, "ground_state": {"method": "r²SCAN", "program": "dft", "energy_above_hull_meV_per_atom": 58, "magnetic_order": "none"}, "notes_on_the_results": {"notes": ["By Löwdin's projections in the DFT code, Au's d orbitals hold 9.57 electrons, and dxy + dx²−y² − (dxz + dyz)/2 − dz² is −0.02, with z along the axis of Vzz. These counts move charge from anions to cations, so they compare only between sites with like neighbours, and to about 0.03 electron. A positive imbalance makes Vzz more positive, but uneven p orbitals, which aren't counted, often outweigh it.", "The gradient at Pt is what is left of large parts that cancel.", "The gradient at Au is less sure than the known error says. Those of linear gold(I) were 11 to 38% too small, and those of square-planar gold(III) up to 1.9 mm/s off, most of all where the measured one is near zero.", "At Pt, Sn and Ge, a coarser mesh of k-points may change the gradient by up to a quarter, or by 0.04 × 10²¹ V/m² where it is small."]}, "run_times": {"this_property": ["r²SCAN single point with electric field gradients (7 atoms, 3,000 k-points): 43 s on 16 vCPUs (Intel Xeon).", "r²SCAN single point with electric field gradients on a coarser k-mesh as a check (7 atoms, 1,296 k-points): 54 s on 4 vCPUs (Intel Xeon).", "r²SCAN single point (7 atoms, 640 k-points): 14 s on 16 vCPUs (AMD EPYC).", "Together these used 19 vCPU-minutes."]}}